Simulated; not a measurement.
{"formula": "YTaS4", "space_group": "C2/c", "property": "spin–orbit splittings at the band edges", "method": {"name": "r²SCAN with spin–orbit coupling", "program": "dft", "known_error": "In our tests on 11 semiconductors with no atom heavier than tellurium, r²SCAN's split-off energies were typically 5% under the measured ones (in Carrier and Wei, arXiv:cond-mat/0403409), while its gaps are usually too narrow, and its spin splittings have had only one test against measurement (Sakano et al., arXiv:1205.3005)."}, "notes": ["The bands, and so the gap, were made self-consistent with spin–orbit coupling, with no atom moved.", "The crystal has an inversion, which with time reversal keeps every level twofold, so no band's spins are split.", "Coordinates of k are in the reciprocal axes of the conventional cell.", "The remaining notes are on the crystal's structure and ground state.", "The gap in r²SCAN+rVV10 is typically 20 to 30% too narrow, by our tests."], "caution": "The crystal's structure or ground state is in some doubt; see the notes after the results.", "values": {"r²SCAN_gap_without_the_coupling_eV": 1.81, "r²SCAN_gap_with_the_coupling_eV": 1.8, "valence_top_at": "near k = (0.14, 0.97, −0.44)", "conduction_bottom_at": "Γ", "valence_spin_splitting_meV": 0, "valence_spin_splitting_coefficient_α_eV_Å": 0, "conduction_spin_splitting_meV": 0, "conduction_spin_splitting_coefficient_α_eV_Å": 0}, "structure": {"cell": {"a": 7.605, "b": 14.973, "c": 6.235, "beta": 126.19}, "sites": [["Y", "4e", 0, 0.0881, 0.25], ["Ta", "4e", 0, 0.588, 0.25], ["S", "8f", 0.2315, 0.4546, 0.226], ["S", "8f", 0.211, 0.3093, 0.7364]], "relaxed_in": "r²SCAN+rVV10", "starting_structure": "a calculated one from the Alexandria database"}, "ground_state": {"method": "r²SCAN+rVV10", "program": "dft", "energy_above_hull_meV_per_atom": 92, "magnetic_order": "none"}, "notes_on_the_results": {"notes": ["Without the coupling, neither edge is a threefold level that lies clear of the other bands, so no split-off energy is given.", "The remaining notes are on the crystal's structure and ground state.", "The crystal's relaxation moved far from the starting structure."]}, "run_times": {"this_property": ["r²SCAN single point, 2 runs (12 atoms): 11 s (36 k-points) and 19 s (128 k-points) on 4 vCPUs (AMD EPYC).", "r²SCAN single point with band energies (12 atoms, 36 k-points, bands at 98 k-points): 7 s on 16 vCPUs (AMD EPYC).", "r²SCAN single point with band energies (12 atoms, 36 k-points, bands at 30 k-points): 12 s on 4 vCPUs (AMD EPYC).", "r²SCAN+SOC single point with band energies (12 atoms, 36 k-points, with a search for the band edges over many further k-points): 14 s on 16 vCPUs (AMD EPYC).", "Together these used 8.4 vCPU-minutes."]}}